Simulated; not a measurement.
{"material": "amorphous B₅₁Si₄₉ oxynitride with 33% N", "family": "silicate glasses and oxynitrides", "design": {"base": "B", "second": "Si", "second_percent": 49, "third": null, "third_percent": 0, "fourth": null, "fourth_percent": 0, "nitrogen": 33}, "nominal_atomic_percent": {"B": 20.42, "N": 19.79, "O": 40.18, "Si": 19.62}, "method": "One cell of this glass, which learned potentials quenched from the melt and DFT then relaxed. One cell's values scatter about the glass's. Springs kept the hot anions from pairing. So fast a quench leaves more disorder than a real glass has, and the composition may really crystallise or unmix. VASP then calculated the cells in r²SCAN+rVV10 at one k-point, without spin. A cell counts as relaxed if no force is over 0.15 eV/Å. A learned potential proposes how the ions follow a strain or a field, and directions in which it slides are pinned. That can leave one cell's modulus a fifth too high. The moduli are Voigt's averages, an upper bound. Neighbours are counted within 1.32 times the cation's usual distance to its three nearest anions, and their means are over the cations. The mean bond length averages each kind of bond's median. The formation energy is from the elements' crystals and molecules, whose runs had their own cutoff and k-meshes, with no correction. The electrons' responses are plain r²SCAN's. The spectrum is of independent electrons on a finer mesh, with the empty bands raised by HSE06's shift. Tauc's line is fitted where α is 30,000 to 200,000 per cm, and no gap is given where it ends well below the cells' lowest transitions. The index is at 633 nm, from ε∞ in a finite field, with that spectrum's dispersion.", "check_against_measurements": {"summary": "Against measurements on dense films and bulk glasses of oxides and oxynitrides, this method's mean error, and its root-mean-square error in a change, were: density 1% low and 5% (45 cases); Young's modulus 18% low and 21% (29 cases); index 1% high and 3% (34 cases); dielectric constant κ 3% low and 37% (76 cases); Tauc gap 13% low and 23% (31 cases, and 1 with no value). Over amorphous materials of all sorts, they were 1% high and 2% for 50 bond lengths, and 1% high and 13% for 53 coordination numbers. No formation energy or thermal conductivity was compared.", "properties": {"density": {"bar": "met", "least_change_taken_as_resolved": "12%"}, "Young's modulus": {"bar": "missed, with an error in a change of 21% (23% among films), against a bar of 11% and 64% for predicting no change", "least_change_taken_as_resolved": "26%"}, "refractive index": {"bar": "missed, with an error in a change of 4.1% among films, against a bar of 3.5% and 19% for predicting no change", "least_change_taken_as_resolved": "7%"}, "dielectric constant κ": {"bar": "missed, with an error in a change of 37% (45% among films), against a bar of 15% and 90% for predicting no change", "least_change_taken_as_resolved": "57%"}, "Tauc gap": {"bar": "missed, with an error in a change of 23%, against a bar of 9% and 39% for predicting no change", "least_change_taken_as_resolved": "26%"}, "mean bond length": {"bar": "missed, with an error in a change of 2.7% among films, against a bar of 2% and 22% for predicting no change", "least_change_taken_as_resolved": "4%"}, "mean coordination number": {"bar": "missed, with an error in a change of 13% (15% among films), against a bar of 10% and 69% for predicting no change", "least_change_taken_as_resolved": "17%"}}}, "caution": "Some of these results are doubtful; see the notes after them.", "atoms_in_the_cell": {"B": 20, "N": 20, "O": 40, "Si": 20}, "density_g_per_cm3": 2.286, "youngs_modulus_gpa": 81.138, "mean_coordination": 3.45, "mean_bond_length_angstrom": 1.553, "formation_energy_ev_per_atom": -2.076, "static_dielectric_constant": 4.751, "refractive_index": 1.635, "tauc_gap_ev": 5.372, "bulk_modulus_gpa": 35.845, "shear_modulus_gpa": 36.134, "electronic_dielectric_constant": 2.624, "hse06_gap_between_levels_at_gamma_ev": 4.775, "failures": [], "structure_from_the_learned_potential": {"cubic_cell_side_angstrom": 10.713, "positions_angstrom": {"B": [[5.886, 7.671, 3.673], [0.242, 3.125, 2.976], [7.931, 3.6, 4.267], [1.568, 8.845, 1.534], [1.861, 2.092, 7.598], [10.471, 10.211, 1.889], [4.058, 0.795, 3.648], [5.928, 2.576, 3.459], [4.471, 6.23, 8.894], [1.57, 2.135, 9.939], [4.658, 7.385, 10.32], [3.532, 1.007, 9.171], [3.931, 4.336, 7.415], [6.23, 7.95, 8.101], [5.88, 8.592, 1.594], [0.148, 8.068, 3.075], [4.258, 1.799, 6.959], [7.721, 7.611, 5.107], [4.211, 7.042, 2.049], [9.101, 8.497, 10.368]], "N": [[4.433, 7.59, 3.4], [10.285, 6.734, 3.427], [2.68, 4.51, 4.598], [5.435, 2.926, 10.094], [4.841, 4.987, 8.258], [4.795, 0.341, 9.367], [3.539, 6.496, 9.938], [7.137, 0.772, 8.674], [6.807, 8.167, 2.659], [9.892, 9.081, 2.629], [10.538, 4.149, 2.147], [3.153, 1.485, 7.817], [0.56, 2.177, 3.77], [7.109, 1.108, 0.679], [5.31, 1.325, 3.047], [5.026, 7.589, 0.97], [1.626, 8.361, 2.93], [0.408, 5.627, 6.027], [3.261, 1.696, 4.481], [5.298, 7.445, 9.033]], "O": [[7.632, 10.638, 2.98], [10.276, 8.924, 9.785], [2.642, 4.751, 7.312], [3.658, 10.198, 3.47], [7.269, 2.849, 3.314], [6.905, 3.466, 7.922], [9.573, 4.574, 10.353], [5.267, 0.938, 6.717], [2.637, 1.312, 10.173], [3.163, 6.205, 1.817], [7.193, 7.089, 7.619], [9.718, 0.582, 1.562], [0.149, 8.314, 5.332], [8.697, 7.196, 10.266], [4.305, 3.192, 6.499], [5.579, 9.881, 1.408], [9.433, 1.027, 9.817], [9.4, 10.242, 7.658], [7.039, 5.186, 9.973], [1.173, 5.478, 0.173], [8.32, 9.467, 0.231], [1.852, 8.047, 0.484], [8.695, 4.68, 3.965], [1.08, 2.364, 8.669], [6.148, 9.2, 7.539], [8.703, 6.724, 5.656], [9.182, 2.218, 7.476], [6.449, 7.214, 4.867], [1.419, 2.44, 6.331], [7.831, 3.278, 5.571], [9.784, 7.539, 7.769], [1.003, 10.08, 1.335], [1.193, 0.024, 5.338], [8.244, 8.789, 4.742], [5.202, 3.57, 4.038], [2.751, 8.626, 5.409], [8.894, 4.95, 7.539], [1.111, 9.22, 7.542], [0.98, 2.82, 0.237], [8.404, 5.753, 1.607]], "Si": [[9.478, 5.38, 2.752], [6.079, 4.092, 9.166], [8.26, 3.496, 7.109], [0.217, 4.215, 0.465], [6.102, 1.434, 9.996], [5.798, 0.004, 7.999], [1.785, 4.824, 5.908], [8.649, 6.508, 7.34], [10.338, 9.012, 8.174], [1.341, 9.246, 5.928], [10.42, 6.754, 5.127], [8.194, 9.145, 3.15], [8.386, 5.651, 10.7], [3.115, 8.671, 3.809], [2.38, 6.485, 0.412], [6.386, 0.432, 2.064], [3.774, 3.33, 4.733], [8.783, 0.897, 8.333], [8.636, 0.412, 0.372], [1.568, 1.544, 4.915]]}}, "structure_relaxed_by_dft": {"cubic_cell_side_angstrom": 10.724, "positions_angstrom": {"B": [[5.902, 7.68, 3.678], [0.265, 3.119, 2.96], [7.945, 3.604, 4.284], [1.593, 8.889, 1.544], [1.845, 2.078, 7.587], [10.475, 10.233, 1.887], [4.072, 0.792, 3.674], [5.938, 2.578, 3.473], [4.474, 6.229, 8.913], [1.552, 2.124, 9.932], [4.673, 7.399, 10.327], [3.521, 0.999, 9.158], [3.941, 4.339, 7.427], [6.238, 7.951, 8.099], [5.895, 8.596, 1.585], [0.155, 8.08, 3.079], [4.25, 1.789, 6.952], [7.74, 7.629, 5.119], [4.22, 7.049, 2.05], [9.109, 8.506, 10.384]], "N": [[4.449, 7.598, 3.401], [10.305, 6.744, 3.439], [2.683, 4.529, 4.614], [5.428, 2.921, 10.101], [4.851, 4.991, 8.272], [4.793, 0.347, 9.345], [3.54, 6.506, 9.946], [7.14, 0.757, 8.671], [6.817, 8.17, 2.657], [9.904, 9.084, 2.614], [10.57, 4.156, 2.142], [3.146, 1.495, 7.81], [0.545, 2.155, 3.756], [7.1, 1.11, 0.676], [5.329, 1.315, 3.076], [5.045, 7.588, 0.968], [1.636, 8.394, 2.94], [0.398, 5.625, 6.053], [3.267, 1.704, 4.491], [5.307, 7.459, 9.04]], "O": [[7.644, 10.638, 2.975], [10.295, 8.921, 9.804], [2.649, 4.757, 7.328], [3.682, 10.199, 3.512], [7.282, 2.854, 3.33], [6.927, 3.471, 7.968], [9.568, 4.579, 10.368], [5.25, 0.913, 6.701], [2.623, 1.302, 10.165], [3.164, 6.22, 1.809], [7.206, 7.096, 7.615], [9.716, 0.589, 1.559], [0.162, 8.321, 5.336], [8.693, 7.207, 10.291], [4.315, 3.196, 6.505], [5.581, 9.89, 1.417], [9.421, 1.049, 9.829], [9.423, 10.255, 7.68], [7.025, 5.211, 10.007], [1.14, 5.532, 0.184], [8.327, 9.486, 0.22], [1.879, 8.083, 0.495], [8.748, 4.66, 3.982], [1.05, 2.322, 8.66], [6.144, 9.2, 7.527], [8.724, 6.734, 5.66], [9.18, 2.213, 7.466], [6.462, 7.242, 4.885], [1.404, 2.431, 6.321], [7.806, 3.309, 5.593], [9.787, 7.555, 7.778], [1.008, 10.118, 1.351], [1.209, 0.017, 5.338], [8.265, 8.801, 4.739], [5.204, 3.578, 4.038], [2.763, 8.623, 5.437], [8.906, 4.956, 7.547], [1.12, 9.225, 7.555], [0.986, 2.852, 0.207], [8.425, 5.748, 1.625]], "Si": [[9.511, 5.381, 2.766], [6.079, 4.101, 9.197], [8.263, 3.503, 7.124], [0.216, 4.236, 0.458], [6.094, 1.427, 9.997], [5.801, 10.721, 7.988], [1.796, 4.861, 5.923], [8.664, 6.513, 7.341], [10.359, 9.019, 8.193], [1.35, 9.257, 5.938], [10.444, 6.758, 5.135], [8.211, 9.143, 3.14], [8.384, 5.661, 0.004], [3.126, 8.67, 3.828], [2.379, 6.511, 0.406], [6.392, 0.43, 2.067], [3.778, 3.345, 4.743], [8.788, 0.899, 8.338], [8.629, 0.423, 0.373], [1.566, 1.545, 4.905]]}}, "notes_on_the_results": {"known_limit": "Over the 6 cells of amorphous B₅₁Si₄₉ oxynitride with 33% N, 11 of the 123 B atoms have only two neighbours. The learned potential's fast quench often leaves such atoms, so boron's coordination here, and the properties that depend on it, needn't be a real glass's."}, "run_times": ["melt and quench on the learned potential PET-MAD-S 1.6 (with VASP's single points, to correct its pressure), 6 runs (100 to 102 atoms): 3,668 to 6,887 s each on 4 vCPUs (AMD EPYC, Intel Xeon).", "r²SCAN+rVV10 relaxation in VASP, 6 runs (100 to 102 atoms): 290 to 576 s each on 16 vCPUs (AMD EPYC, Intel Xeon).", "r²SCAN response to a field in VASP, 4 runs (100 atoms): 510 to 1,292 s each on 16 vCPUs (AMD EPYC, Intel Xeon).", "r²SCAN+rVV10 force constants in VASP, 4 runs (100 atoms): 363 to 651 s each on 16 vCPUs (AMD EPYC, Intel Xeon).", "r²SCAN+rVV10 elastic constants in VASP, 6 runs (100 to 102 atoms): 496 to 1,005 s each on 16 vCPUs (AMD EPYC, Intel Xeon).", "HSE06 levels in VASP, 4 runs (100 atoms): 116 to 142 s each on 16 vCPUs (AMD EPYC, Intel Xeon).", "r²SCAN optical spectrum in VASP, 4 runs (100 atoms): 413 to 618 s each on 16 vCPUs (AMD EPYC, Intel Xeon).", "r²SCAN response to a field in VASP (again, by damped steps, as the Born charges had missed their sum rule) (100 atoms): 1,024 s on 16 vCPUs (Intel Xeon)."]}